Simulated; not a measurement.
{"material": "amorphous Si₉₃La₇ oxynitride with 63% N", "nominal_atomic_percent": {"La": 2.81, "N": 37.74, "O": 22.17, "Si": 37.29}, "how_its_cells_were_made": "The learned potential PET-MAD-S 1.6 cooled 6 melts of about 100 atoms (starting temperature 3500 to 4200 K) at 76 to 91 K/ps, with its pressure corrected to DFT's, to 45% of their starting temperature, and then to 300 K in a few ps. VASP, in r²SCAN+rVV10 without spin, then relaxed each glass's atoms and volume at 0 K. Springs kept the hot anions from pairing. So fast a quench leaves more disorder than a real glass has, and the composition may really crystallise or unmix.", "cell": "Number 6 of 6. One cell's values scatter about the glass's.", "atoms_in_the_cell": {"La": 3, "N": 39, "O": 22, "Si": 38}, "structure": {"method": "A learned potential's quench, last relaxed in r²SCAN+rVV10 by our DFT code.", "cubic_cell_side_angstrom": 10.703, "positions_angstrom": {"La": [[3.9, 10.47, 5.4], [1.38, 5.44, 7.29], [9.92, 9.47, 9.52]], "N": [[6.78, 5.62, 3.13], [8.12, 5.51, 5.43], [7.52, 0.44, 3.02], [7.42, 5.22, 8.12], [6.17, 2.85, 9.15], [9.06, 2.96, 8.15], [9.53, 6.13, 3.14], [5.51, 6.17, 10.22], [4.32, 6.99, 3.43], [2.51, 8.07, 5.18], [0.89, 0.31, 10.55], [5.51, 0.32, 8.24], [5.79, 8.64, 4.96], [10.41, 1.72, 5.35], [2.16, 0.25, 3.79], [4.16, 2.54, 7.03], [3.19, 1.77, 9.22], [5.18, 1.77, 2.5], [10.34, 0.45, 7.91], [6.58, 7.92, 1.9], [1.13, 8.72, 7.53], [0.08, 4.78, 9.53], [7.95, 4.35, 10.44], [1.09, 8.25, 10.13], [0.41, 9.91, 5.45], [1.15, 2.93, 7.11], [10.66, 4.64, 5.5], [4.51, 9.76, 2.91], [3.16, 9.75, 9.26], [7.34, 7.86, 6.86], [1.72, 3.18, 4.01], [3.37, 0.12, 1.01], [5.58, 4.34, 4.88], [8.2, 8.3, 3.91], [0.7, 4.21, 1.62], [3.89, 4.43, 2.96], [0.24, 1.53, 2.4], [2.01, 8.51, 2.37], [1.67, 5.99, 3.5]], "O": [[0.79, 6.46, 1.04], [9.95, 2.44, 10.69], [4.61, 8.7, 7.41], [5.27, 3.68, 0.79], [3.09, 6.98, 8.73], [7.45, 2.17, 0.95], [2.76, 2.62, 1.52], [2.69, 5.01, 10.3], [6.84, 3.01, 6.62], [8.14, 10.22, 5.42], [5.51, 6.24, 6.57], [10.03, 10.16, 3.27], [9.05, 0.12, 0.72], [3.37, 7.27, 0.58], [5.63, 8.79, 9.92], [5.67, 1.57, 5.0], [10.49, 7.18, 5.71], [2.92, 4.93, 5.64], [2.24, 0.55, 6.97], [6.23, 10.65, 0.78], [7.74, 7.18, 10.28], [7.59, 3.01, 3.79]], "Si": [[2.75, 10.08, 2.49], [8.56, 10.03, 3.82], [0.97, 8.36, 5.76], [0.44, 0.42, 4.1], [6.65, 3.23, 0.05], [7.21, 4.49, 4.37], [5.08, 5.45, 3.58], [2.19, 8.43, 8.87], [0.63, 3.14, 5.31], [2.58, 4.63, 4.11], [7.85, 6.96, 2.88], [7.5, 8.73, 5.41], [4.91, 0.25, 1.71], [2.57, 2.07, 7.61], [9.75, 5.89, 4.92], [7.42, 3.45, 8.05], [5.37, 2.98, 5.89], [7.16, 5.71, 9.72], [10.2, 1.96, 7.19], [5.36, 8.32, 3.23], [9.53, 3.67, 9.73], [4.24, 3.12, 1.95], [6.24, 7.66, 0.2], [0.36, 5.66, 2.48], [5.55, 7.84, 6.47], [6.54, 1.75, 3.59], [10.51, 1.15, 0.81], [1.35, 2.79, 2.38], [7.2, 6.13, 6.73], [0.8, 10.39, 7.0], [1.11, 4.93, 0.12], [7.61, 0.63, 1.32], [1.83, 7.8, 0.85], [3.78, 6.25, 10.09], [4.81, 9.66, 8.79], [4.88, 1.81, 8.55], [2.61, 7.41, 3.66], [2.55, 0.4, 10.21]]}}, "density": {"method": "The volume that VASP's r²SCAN+rVV10 gave after the learned potential's quench.", "known_error": "It was 4% from the measured density (root mean square) in 45 oxide glasses and dense films.", "g_per_cm3": 3.23}, "thermal_conductivity": {"method": "Calculated by the harmonic theory of Allen and Feldman, in r²SCAN+rVV10 without spin, by our plane-wave PAW DFT code. That relaxed the cell's atoms again at its volume, to 0.003 eV/Å, and found its force constants by perturbation theory, at 500 eV and Γ. They were interpolated to 4×4×4 wavevectors, with the long-ranged forces of the Born charges. A mode's diffusivity sums its couplings to the others by the heat flux, and we gave that sum's delta function a Gaussian's standard deviation of 1.7 meV, which is four spacings of the lower half of the modes. The modes have Bose–Einstein statistics, and the structure is frozen at every temperature. Anharmonicity, the long free paths of sound waves, any electrons' heat and a film's interfaces are left out.", "known_error": "It usually reads low, and it failed its check on films. For about 55 bulk oxide glasses at room temperature, it gave a median 0.8 of the measured value, and 0.65 to 1.1 for eight in ten. About a quarter of those were measured as diffusivities, which we multiplied by our own heat capacities. For 19 oxide and nitride films the median was 0.8 too, but that range was 0.5 to 1.6, and it predicted the changes between one laboratory's films no better than assuming none. In–Zn and In–Ga–Zn oxides read 0.45 to 0.75, and no oxide of Hf or Zr could be checked. Other temperatures are nearly unchecked, and the cold values can be much lower still, as Si₃N₄'s was at 100 K.", "at_300_k_w_per_m_k": 1.04, "along_x_y_and_z_at_300_k_w_per_m_k": [1.06, 1.08, 0.965], "by_temperature_w_per_m_k": {"100 K": 0.383, "150 K": 0.616, "200 K": 0.796, "250 K": 0.932, "300 K": 1.04, "400 K": 1.18, "500 K": 1.27, "600 K": 1.32}}, "dielectric_response": {"method": "Perturbation theory in r²SCAN+rVV10 by our DFT code, on a shifted 2×2×2 mesh, with the ions' part from the harmonic modes at Γ. One soft mode can dominate that part in a cell.", "known_error": "These weren't themselves checked against measurements. In 356 oxide cells both constants were a median 2% above those of a method in VASP, whose static constant erred by about 25% against measured oxides. That one was 1.6 to 1.8 times too high for five of nine films with much La or Zr, and only 0.4 to 0.6 of the four highest measured constants, those of Nb₂O₅, SrTa₂O₆, LaLuO₃ and a bismuth borate.", "electronic_dielectric_constant": 3.61, "static_dielectric_constant": 8.24, "mean_born_charges_e": {"La": 3.87, "N": -2.32, "O": -1.96, "Si": 3.21}}, "run_times": ["r²SCAN+rVV10 relaxation, perturbation theory with a field and Allen–Feldman sums in our DFT code (102 atoms): 282 s on 16 vCPUs (AMD EPYC)."]}